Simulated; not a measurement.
{"material": "amorphous Hf₁O₁.₂₂N₀.₅₂ on GaN", "family": "amorphous insulators on GaN and silicon carbide", "design": {"channel": "GaN", "host": "Hf", "guest": null, "share": 0.4, "nitrogen": 0.3}, "what": "one cell of amorphous Hf₁O₁.₂₂N₀.₅₂", "formula": "Hf38N20O46", "method": "Quenched from the melt with the learned potential PET-MAD, which also gave the vibrations, and relaxed with its cell in r²SCAN (our DFT code). The gap with vibrations is from one snapshot, so its difference from the gap at rest is noisy. A gap is at Γ. It passes over one filled level for every 20 anions, and up to as many empty ones that are spread over fewer than ten atoms. The optical permittivity is from r²SCAN in VASP.", "check_against_measurements": {"summary": "Barriers for holes were compared with 18 photoemission values from three groups, mostly of simple oxides on GaN. A change of insulator within one group's values was 0.63 eV off, against 1.03 eV for predicting no change, but among the metal oxides alone it was hardly better than predicting no change. Barriers for electrons failed the same check (1.6 eV off, no better than no change), and oxynitrides, the interface's own dipole and the other properties are unchecked.", "properties": {"barrier for holes": {"bar": "missed, with an error in a change of 0.63 eV, where 0.5 was allowed and predicting no change gives 1.03", "least_change_taken_as_resolved": "0.65 eV"}}, "failed": {"barrier for electrons": "an error in a change of 1.63 eV, against a bar of 0.50 and 1.60 for predicting no change"}}, "caveats": ["The hybrid's gaps of these glasses can miss those of real films by about 2 eV either way. Silica's is 9.9 eV against a measured 8.9 (Afanas'ev and Stesmans, 2000), and MgO's barriers on GaN are 2.3 eV for holes and 0.1 for electrons, against a measured 1.2 and 2.8 (Supardan and colleagues, 2019)."], "caution": "Some of these results are doubtful; see the notes after them.", "quench_ps": 13.8, "partly_crystallised": false, "density_g_cm3": 9.69, "optical_permittivity_zz": 5.315, "gap_ev": {"r2scan": 3.29, "hse06": 4.107, "dielectric_dependent_pbe0": 4.36, "dielectric_dependent_pbe0_with_vibrations": 4.23}, "cations": {"Hf": {"anions_around": 6.342, "median_bond_angstrom": 2.139}}, "largest_force_left_ev_angstrom": 0.033, "structure_from_learned_potential": {"lattice_angstrom": [[11.036, 0.0, 0.0], [0.0, 11.036, 0.0], [0.0, 0.0, 11.036]], "sites_fractional": [["O", 0.8539, 0.5556, 0.2813], ["O", 0.7816, 0.4029, 0.8062], ["O", 0.4954, 0.6158, 0.2468], ["O", 0.9394, 0.2397, 0.7697], ["N", 0.7327, 0.1973, 0.275], ["O", 0.8051, 0.4117, 0.4761], ["Hf", 0.1245, 0.1111, 0.9928], ["Hf", 0.7311, 0.8851, 0.0864], ["Hf", 0.5472, 0.7688, 0.8284], ["O", 0.8071, 0.9967, 0.4829], ["Hf", 0.5499, 0.0663, 0.9458], ["O", 0.1785, 0.7547, 0.5752], ["N", 0.3632, 0.7772, 0.4146], ["Hf", 0.6797, 0.6029, 0.3156], ["Hf", 0.702, 0.0354, 0.6403], ["O", 0.9822, 0.5246, 0.0011], ["Hf", 0.3482, 0.326, 0.0011], ["O", 0.495, 0.1982, 0.076], ["N", 0.6352, 0.8592, 0.6732], ["O", 0.4329, 0.503, 0.4672], ["Hf", 0.785, 0.7217, 0.6276], ["Hf", 0.9648, 0.4606, 0.4039], ["Hf", 0.5145, 0.7974, 0.5401], ["O", 0.2574, 0.5195, 0.6148], ["N", 0.2869, 0.0395, 0.3412], ["N", 0.4734, 0.4284, 0.1037], ["Hf", 0.1508, 0.2463, 0.2886], ["O", 0.2472, 0.2794, 0.4439], ["O", 0.1472, 0.1601, 0.6735], ["N", 0.8311, 0.9534, 0.2396], ["Hf", 0.8774, 0.3796, 0.6567], ["O", 0.5742, 0.647, 0.974], ["O", 0.3963, 0.1865, 0.8744], ["N", 0.588, 0.1121, 0.4947], ["Hf", 0.676, 0.023, 0.3391], ["N", 0.0654, 0.103, 0.1883], ["Hf", 0.1987, 0.3316, 0.6228], ["N", 0.1517, 0.6281, 0.8204], ["O", 0.6649, 0.752, 0.2064], ["Hf", 0.9692, 0.1208, 0.6216], ["N", 0.6328, 0.131, 0.787], ["N", 0.0178, 0.366, 0.2575], ["O", 0.271, 0.5217, 0.2946], ["Hf", 0.1078, 0.463, 0.8924], ["Hf", 0.3013, 0.0734, 0.7457], ["Hf", 0.4054, 0.1008, 0.2023], ["Hf", 0.2751, 0.871, 0.9577], ["N", 0.5422, 0.9803, 0.2012], ["O", 0.0866, 0.5716, 0.47], ["O", 0.6719, 0.632, 0.76], ["Hf", 0.2211, 0.8992, 0.4765], ["O", 0.2621, 0.3849, 0.8004], ["Hf", 0.9652, 0.9083, 0.8526], ["Hf", 0.4207, 0.6092, 0.0663], ["N", 0.496, 0.4631, 0.7946], ["N", 0.6386, 0.6511, 0.5014], ["O", 0.8049, 0.2096, 0.5801], ["O", 0.8523, 0.834, 0.9692], ["O", 0.2914, 0.2827, 0.1815], ["O", 0.8655, 0.7529, 0.4663], ["O", 0.2842, 0.5071, 0.9853], ["O", 0.1135, 0.8677, 0.0492], ["Hf", 0.2721, 0.6098, 0.4505], ["Hf", 0.93, 0.8961, 0.3931], ["O", 0.441, 0.6806, 0.6726], ["N", 0.7213, 0.0754, 0.0289], ["O", 0.1032, 0.8419, 0.3345], ["Hf", 0.3994, 0.1454, 0.4796], ["O", 0.6223, 0.4214, 0.3107], ["Hf", 0.6447, 0.3106, 0.1263], ["Hf", 0.4801, 0.8097, 0.2608], ["O", 0.4698, 0.2437, 0.3332], ["Hf", 0.5171, 0.2793, 0.7484], ["O", 0.7168, 0.4844, 0.0859], ["O", 0.3535, 0.78, 0.1256], ["O", 0.0525, 0.9939, 0.5065], ["O", 0.5933, 0.87, 0.4021], ["Hf", 0.1679, 0.9497, 0.2022], ["O", 0.6021, 0.3563, 0.5979], ["N", 0.293, 0.027, 0.0701], ["Hf", 0.0629, 0.6357, 0.66], ["N", 0.8697, 0.0128, 0.7351], ["Hf", 0.679, 0.2801, 0.4384], ["O", 0.0223, 0.3151, 0.5287], ["O", 0.3755, 0.7161, 0.898], ["O", 0.1582, 0.2861, 0.98], ["O", 0.5927, 0.884, 0.9595], ["O", 0.6269, 0.3082, 0.9356], ["Hf", 0.5469, 0.5274, 0.6092], ["Hf", 0.4235, 0.4244, 0.2883], ["Hf", 0.3236, 0.567, 0.7849], ["Hf", 0.8973, 0.4462, 0.1283], ["O", 0.9497, 0.0775, 0.9663], ["Hf", 0.654, 0.4934, 0.9017], ["O", 0.9466, 0.772, 0.7218], ["O", 0.8843, 0.5669, 0.627], ["N", 0.1608, 0.9853, 0.8473], ["O", 0.3486, 0.9844, 0.5864], ["O", 0.4122, 0.9472, 0.8388], ["Hf", 0.8681, 0.126, 0.1503], ["O", 0.0486, 0.4399, 0.7177], ["Hf", 0.7996, 0.2006, 0.8878], ["N", 0.8399, 0.2864, 0.0562], ["N", 0.3739, 0.2279, 0.6415]]}, "structure_after_r2scan": {"lattice_angstrom": [[11.076, 0.299, -0.153], [0.299, 11.005, -0.076], [-0.153, -0.076, 10.975]], "sites_fractional": [["O", 0.8485, 0.5522, 0.2776], ["O", 0.771, 0.3825, 0.7949], ["O", 0.4938, 0.6207, 0.2451], ["O", 0.9566, 0.2386, 0.7855], ["N", 0.7322, 0.1887, 0.2793], ["O", 0.807, 0.4125, 0.4816], ["Hf", 0.1169, 0.1232, 0.9829], ["Hf", 0.7302, 0.8758, 0.0942], ["Hf", 0.5466, 0.7653, 0.832], ["O", 0.7945, 0.9611, 0.491], ["Hf", 0.5575, 0.0654, 0.9433], ["O", 0.1719, 0.7613, 0.5681], ["N", 0.3574, 0.7782, 0.415], ["Hf", 0.6744, 0.5941, 0.3148], ["Hf", 0.7056, 0.0279, 0.6465], ["O", 0.9651, 0.515, 0.9877], ["Hf", 0.3466, 0.3272, 0.9999], ["O", 0.4942, 0.1962, 0.0754], ["N", 0.6328, 0.8599, 0.6796], ["O", 0.4319, 0.511, 0.4638], ["Hf", 0.7773, 0.7213, 0.6209], ["Hf", 0.9628, 0.4656, 0.4056], ["Hf", 0.4931, 0.8217, 0.5516], ["O", 0.2614, 0.5224, 0.6132], ["N", 0.2855, 0.0395, 0.3348], ["N", 0.467, 0.4275, 0.1084], ["Hf", 0.1525, 0.2458, 0.2868], ["O", 0.2561, 0.289, 0.4385], ["O", 0.158, 0.1649, 0.6627], ["N", 0.834, 0.9459, 0.2461], ["Hf", 0.8903, 0.3799, 0.6607], ["O", 0.5737, 0.6434, 0.9782], ["O", 0.4004, 0.1879, 0.8705], ["N", 0.5967, 0.117, 0.499], ["Hf", 0.6747, 0.017, 0.343], ["N", 0.066, 0.1066, 0.1817], ["Hf", 0.2033, 0.3377, 0.6186], ["N", 0.1488, 0.6416, 0.8178], ["O", 0.6632, 0.7524, 0.2175], ["Hf", 0.9787, 0.1103, 0.6468], ["N", 0.6352, 0.1325, 0.7887], ["N", 0.0196, 0.3703, 0.2582], ["O", 0.2692, 0.5316, 0.2867], ["Hf", 0.1116, 0.4776, 0.8956], ["Hf", 0.3089, 0.0797, 0.7432], ["Hf", 0.4029, 0.1005, 0.1954], ["Hf", 0.2747, 0.877, 0.9455], ["N", 0.5443, 0.9773, 0.1993], ["O", 0.0884, 0.5698, 0.4684], ["O", 0.6748, 0.6298, 0.7592], ["Hf", 0.2172, 0.9057, 0.472], ["O", 0.2704, 0.3904, 0.8028], ["Hf", 0.9683, 0.8943, 0.8707], ["Hf", 0.4192, 0.611, 0.0677], ["N", 0.4998, 0.4713, 0.791], ["N", 0.6399, 0.6547, 0.4972], ["O", 0.8249, 0.2006, 0.5785], ["O", 0.8545, 0.8228, 0.9795], ["O", 0.286, 0.2837, 0.1773], ["O", 0.8879, 0.7315, 0.4727], ["O", 0.282, 0.5148, 0.9864], ["O", 0.1088, 0.8711, 0.0306], ["Hf", 0.2682, 0.6149, 0.4472], ["Hf", 0.9325, 0.881, 0.4001], ["O", 0.4394, 0.6882, 0.671], ["N", 0.7228, 0.0687, 0.031], ["O", 0.1061, 0.8477, 0.3273], ["Hf", 0.4067, 0.1467, 0.4755], ["O", 0.6175, 0.414, 0.3144], ["Hf", 0.6427, 0.3079, 0.1292], ["Hf", 0.4757, 0.8113, 0.2658], ["O", 0.4656, 0.2369, 0.3275], ["Hf", 0.5201, 0.285, 0.7457], ["O", 0.7104, 0.4802, 0.0929], ["O", 0.3475, 0.7899, 0.125], ["O", 0.044, 0.9906, 0.51], ["O", 0.5704, 0.883, 0.4116], ["Hf", 0.1678, 0.9482, 0.192], ["O", 0.5957, 0.3576, 0.5921], ["N", 0.2845, 0.0322, 0.0619], ["Hf", 0.0582, 0.6452, 0.654], ["N", 0.8694, 0.016, 0.7519], ["Hf", 0.6905, 0.2774, 0.4442], ["O", 0.0298, 0.3257, 0.5267], ["O", 0.3759, 0.7168, 0.8973], ["O", 0.1571, 0.2957, 0.9747], ["O", 0.5972, 0.881, 0.9603], ["O", 0.6211, 0.311, 0.9378], ["Hf", 0.5508, 0.5363, 0.6049], ["Hf", 0.4176, 0.421, 0.2906], ["Hf", 0.3241, 0.5712, 0.7817], ["Hf", 0.8951, 0.4403, 0.1242], ["O", 0.947, 0.069, 0.9712], ["Hf", 0.6579, 0.4897, 0.9002], ["O", 0.9393, 0.7785, 0.7224], ["O", 0.8845, 0.565, 0.638], ["N", 0.1608, 0.9975, 0.836], ["O", 0.3597, 0.9791, 0.5822], ["O", 0.4134, 0.9419, 0.8339], ["Hf", 0.868, 0.116, 0.1549], ["O", 0.0573, 0.442, 0.7209], ["Hf", 0.8031, 0.1911, 0.8852], ["N", 0.837, 0.2788, 0.0609], ["N", 0.3782, 0.2267, 0.6388]]}, "notes_on_the_results": {"known_limit": "Against 12 measured cases on GaN and SiC, ten of this method's conduction edges were within about 0.8 eV, as often high as low. MgO's was about 3 eV too low, and that of an oxide of Al and Ti 1.5 eV too high. So a change in the barrier for electrons between insulators was no better than predicting none. "}, "run_times": ["r²SCAN and HSE06 on the channel's crystal in our DFT code (4 atoms): 11 s on 16 vCPUs (Intel Xeon).", "melt, quench and vibrations of the glass with PET-MAD, 6 runs (104 atoms): 945 to 2,884 s each on 4 vCPUs (AMD EPYC, Intel Xeon).", "r²SCAN relaxation of the glass in our DFT code, 6 runs (104 atoms): 218 to 362 s each on 16 vCPUs (AMD EPYC, Intel Xeon).", "levels of the glass in our DFT code, once with HSE06 and twice with dielectric-dependent PBE0, 6 runs (104 atoms): 527 to 971 s each on 16 vCPUs (AMD EPYC, Intel Xeon).", "melt and quench of the insulator on the channel with PET-MAD, 10 runs (285 atoms): 756 to 2,100 s each on 16 vCPUs (AMD EPYC, Intel Xeon).", "r²SCAN relaxation of the stack in our DFT code, 10 runs (375 atoms): 430 to 848 s each on 16 vCPUs (AMD EPYC, Intel Xeon)."]}